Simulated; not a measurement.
{"formula": "Ce2Ac3UN6", "space_group": "C2/m", "property": "magnetic ground state among collinear orders", "method": {"name": "r²SCAN", "program": "dft", "known_error": "On compounds of Ce, Yb and the actinides in our tests, it told rightly whether a magnet has a net moment or is an antiferromagnet in 29 of 41, and gave moments to 30 of 43 that have no magnetic order."}, "notes": ["The moments are spins alone, and a site's is that within a sphere whose radius is about 0.4 of its atom's shortest bond.", "A label such as N2 counts that element's sites, in the structure's order.", "The values with spin–orbit coupling rest on a further run, with no atom moved and the spins started along c. All the others leave it out. A small change in Ce's spin doesn't show that the coupling matters little.", "r²SCAN leaves the 4f electron of trivalent Ce at the Fermi level, which can make an insulator a metal. A partly filled 4f shell has several states in r²SCAN, and a calculation can end in one that is up to 0.1 eV per atom above the lowest.", "A partly filled 5f shell has several states in r²SCAN, and a calculation can end in one that is up to 0.1 eV per atom above the lowest, with another gap and another ranking of the magnetic orders. In our tests, r²SCAN's volumes for metals with moments on uranium ran from 4% too small to 7% too large. In our tests against measurement, r²SCAN bound U₂N₃ too strongly, by 0.12 to 0.15 eV per atom, though it had UN's formation energy right.", "The moments on uranium are the spins alone, without the orbital moment, which opposes the spin and is usually as large or larger. The real moments on uranium, and their order, may be quite different, and in many such metals they vanish.", "The fillings of the 5f orbitals in these states weren't compared, so some of the difference between them may not be a coupling of the spins.", "DFT can miss strong correlation in the 5f bands of uranium, so the real states at the Fermi level may be quite different.", "r²SCAN can give a metal moments that are too large, or that the real one lacks, and can choose the wrong order.", "The moment on Ce is the spin alone, without the orbital moment, which opposes the spin and is usually larger."], "caution": "Some of these results are doubtful; see the notes after them.", "structure": {"cell": {"a": 6.386, "b": 11.026, "c": 6.469, "beta": 109.14}, "sites": [["Ce", "4g", 0, 0.1664, 0], ["Ac", "2c", 0, 0, 0.5], ["Ac", "4h", 0, 0.3306, 0.5], ["U", "2b", 0, 0.5, 0], ["N", "4i", 0.2646, 0, 0.2137], ["N", "8j", 0.2196, 0.3477, 0.2016]], "relaxed_in": "r²SCAN", "starting_structure": "a calculated one from the Alexandria database"}, "values": {"magnetic_order": "antiferromagnetic", "kind_of_order_is_decided_in_this_method": true, "net_moment_μB_per_formula_unit": 0.0, "site_moments_μB": {"Ce": [0.62, -0.62], "U": [0.79, -0.79], "N2": [0.03, -0.03]}, "with_spin_orbit": {"sizes_of_spin_moments_μB": {"Ce": 0.6, "U": 0.67}}, "without_it_on_the_same_k_points": {"sizes_of_spin_moments_μB": {"Ce": 0.62, "U": 0.79}}, "list_of_orders": [{"order": "the ground state's order (spins opposed in 2/3 of the U–U pairs at 6.37 Å, all at 6.48 Å and 2/3 of the Ce–U pairs at 3.68 Å)", "energy_meV_per_magnetic_atom": -23}, {"order": "spins opposed in 2/3 of the U–U pairs at 6.37 Å, none at 6.48 Å and 2/3 of the Ce–U pairs at 3.68 Å", "energy_meV_per_magnetic_atom": -22}, {"order": "spins opposed in none of the U–U pairs at 6.37 Å, all at 6.48 Å and none of the Ce–U pairs at 3.68 Å", "energy_meV_per_magnetic_atom": -21}, {"order": "Ce opposed to U (spins opposed in none of the U–U pairs at 6.37 Å, none at 6.48 Å and all of the Ce–U pairs at 3.68 Å)", "energy_meV_per_magnetic_atom": -9.4}, {"order": "parallel spins", "energy_meV_per_magnetic_atom": 0}]}, "ground_state": {"method": "r²SCAN", "program": "dft", "energy_above_hull_meV_per_atom": 5}, "notes_on_the_results": {"notes": ["By their coarse meshes of k-points, the list's energies can be several meV off.", "U spins are opposed in all of the U–U pairs at 6.37 Å and in none at 6.39 Å. Ce spins are parallel out to 3.67 Å, and opposed in all of the Ce–Ce pairs at 3.69 Å.", "This is the lowest state found from 14 collinear starts. The list's distances and energies, per Ce or U atom, are from rougher runs with fewer k-points, on the structure relaxed from parallel spins. With the two compared states relaxed and with the full k-points, this state lies 25 meV per Ce or U atom below parallel spins. The list leaves out further states, from −16.0 up."]}}